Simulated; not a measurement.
{"formula": "Sn4SI6", "space_group": "C2/m", "property": "refractive index and optical absorption", "method": {"name": "r²SCAN+rVV10 by independent particles, moved to HSE06's gap, without excitons, local fields, phonons or spin–orbit coupling", "program": "dft", "known_error": "In our tests on 54 crystals with direct gaps over 1.2 eV, it missed the refractive index measured below the gap by 3% on average, while Abbe numbers were about a quarter too high, and absorption near the edge was often only half the measured."}, "notes": ["Local fields would lower the index and the absorption most for light polarised perpendicular to its layers. In our tests on four layered semiconductors, that index less the one within the layers was 0.2 to 0.6 too high, so a large birefringence may be half the real one, and a small one many times too small or of the wrong sign. If p, d or f levels of I form a band edge, spin–orbit coupling mixes them, which can brighten a weak or forbidden transition, though not one that parity forbids, and can shrink the spread between polarisations.", "The onsets share the error of HSE06's gap. In our tests on 150 semiconductors to which it gave 1 to 4 eV, HSE06 missed the measured gap by 0.3 eV on average, and was up to about 1 eV too narrow in ionic ones.", "Coordinates of k are in the reciprocal axes of the conventional cell.", "The remaining notes are on the crystal's structure and ground state.", "The gap of a halide in r²SCAN+rVV10 is typically 25 to 35% too narrow, by our tests.", "With spin–orbit coupling a gap in r²SCAN+rVV10 is usually too narrow, so it needn't be nearer the real one than the gap without."], "caution": "Some of these results are doubtful; see the notes after them.", "values": {"refractive_index_at_long_wavelengths": 2.81, "electronic_permittivity": 7.88, "refractive_index_at_589_nm": 3.21, "refractive_index_at_589_nm_by_polarisation": {"at 42° from c": 3.12, "at 38° from a": 3.16, "along b": 3.34}, "birefringence_at_long_wavelengths": 0.142, "birefringence_at_589_nm": 0.218, "abbe_number": null, "onset_of_direct_absorption_at_1_per_μm_eV": 2.43, "onset_above_band_gap_eV": 0.68, "onset_of_direct_absorption_at_10_per_μm_eV": 2.74, "direct_absorption_at_589_nm_per_μm": 0.085, "efficiency_of_an_ideal_solar_cell_0.5_μm_thick_by_direct_absorption_percent": 11.0}, "structure": {"cell": {"a": 14.187, "b": 4.409, "c": 25.246, "beta": 93.5}, "sites": [["Sn", "4i", 0.0359, 0, 0.2161], ["Sn", "4i", 0.1306, 0, 0.4834], ["Sn", "4i", 0.2048, 0, 0.6457], ["Sn", "4i", 0.2783, 0, 0.084], ["S", "4i", 0.2768, 0, 0.5518], ["I", "4i", 0.0611, 0, 0.899], ["I", "4i", 0.1377, 0, 0.3347], ["I", "4i", 0.3197, 0, 0.8179], ["I", "4i", 0.3568, 0, 0.9744], ["I", "4i", 0.3979, 0, 0.2519], ["I", "4i", 0.4307, 0, 0.4176]], "relaxed_in": "r²SCAN+rVV10", "starting_structure": "a measured one from the Crystallography Open Database"}, "ground_state": {"method": "r²SCAN+rVV10", "program": "dft", "energy_above_hull_meV_per_atom": 4, "magnetic_order": "none"}, "notes_on_the_results": {"notes": ["Every transition is moved up by 0.37 eV, which makes the least direct gap 1.83 eV, as in HSE06. The band gap in HSE06 is 1.75 eV, and without phonons nothing is absorbed between the two.", "The transition across r²SCAN+rVV10's least direct gap, at the zone-boundary point k = (1, 0, 0), is forbidden or nearly so: its Kane energy 2|p|²/m is under 0.01 eV. The first transition at that point whose mean Kane energy is 1 eV or more lies 0.75 eV higher.", "Direct absorption that is under 1 per μm, but can still matter in a thick piece, begins at the least direct gap of 1.83 eV.", "Some polarisation reaches 1 per μm at 2.38 eV, and at 2.47 eV all of them do, a spread of 0.08 eV. The first polarisation lies at 24° from a and the last at 22° from c, 89° apart.", "Up to 9 eV, the mean ε₂, smoothed by 0.1 eV, has a peak of 15 at 4.3 eV.", "Light of 589 nm lies above the direct gap, so the index there is the real part of a complex one, which we haven't tested and which can change fast with the wavelength. The mean index rises by 0.5078 from 656 to 486 nm, for an Abbe number of 4.4, which doesn't count, since the crystal absorbs at or near those wavelengths.", "Sunlight (AM1.5G) offers 21.2 mA/cm² above the band gap of 1.75 eV, of which a film 500 nm thick on a mirror, with no reflection at its front, absorbs 8.4 by direct transitions. With only the radiative loss of a perfect absorber with that gap, a film's efficiency would be 11.0%.", "Spin–orbit coupling, which is left out, narrows the least direct gap by 0.13 eV, and may move the onsets by as much.", "The remaining notes are on the crystal's structure and ground state.", "The ground state's band edges weren't searched for again with spin–orbit coupling, so its gap with that may be too wide."]}, "run_times": {"this_property": ["HSE06 single point with band energies (22 atoms, 15 k-points, bands at 6 k-points): 55 s on 32 vCPUs (AMD EPYC).", "r²SCAN+rVV10 single point with independent-particle optics (22 atoms, 40 k-points, 20-point k-mesh for the optics, 298 bands, k·p interpolation between the k-points): 38 s on 16 vCPUs (AMD EPYC).", "r²SCAN+rVV10 single point with independent-particle optics (22 atoms, 40 k-points, 1 k-point for the optics, 37 empty bands): 40 s on 16 vCPUs (AMD EPYC).", "Together these used 50 vCPU-minutes."]}}